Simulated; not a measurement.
{"formula": "La3Rh2(CN)2N", "space_group": "I4/mmm", "property": "Bader charges", "method": {"name": "r²SCAN, with Bader's analysis of the density", "program": "our DFT code", "known_error": "In our tests on over 100 crystals, our DFT code's and VASP's mean charges of an element differed by 0.01 e in the median, and by about 0.3 e at most, in perchlorates, where our DFT code's match a calculation with all the electrons."}, "notes": ["Sites are numbered by element in the order of the structure's list, and are given only where an element's atoms differ by 0.05 e or more.", "A Bader charge is not an oxidation state: in a salt it's usually smaller, and in an alloy it also counts how the atoms share the space.", "Our own script averages the atoms' charges, and gives any maximum of the density on a bond between two like atoms of a non-metal or metalloid to those atoms.", "Electrons between the atoms, as in an electride, count as an atom's unless the density has a maximum there."], "values": {"mean_charges_e": {"La": 1.7, "Rh": -0.01, "C": 0.0, "N": -1.69}, "charges_of_unlike_sites_e": {"La1": 1.74, "La2": 1.68, "N1": -1.83, "N2": -1.62}, "mean_basin_volumes_Å3": {"La": 19.5, "Rh": 14.7, "C": 7.4, "N": 14.3}}, "structure": {"cell": {"a": 3.787, "c": 20.308}, "sites": [["La", "2a", 0, 0, 0], ["La", "4e", 0, 0, 0.3726], ["Rh", "4d", 0, 0.5, 0.25], ["C", "4e", 0, 0, 0.1919], ["N", "2b", 0, 0, 0.5], ["N", "4e", 0, 0, 0.1248]], "relaxed_in": "r²SCAN", "starting_structure": "a calculated one from the Open Quantum Materials Database"}, "ground_state": {"method": "r²SCAN", "program": "our DFT code", "energy_above_hull_meV_per_atom": 27, "magnetic_order": "none"}, "run_times": {"this_property": ["Our DFT code, r²SCAN single point with Bader charges (10 atoms, 675 k-points): 26 s on 4 vCPUs (AMD EPYC)."]}}